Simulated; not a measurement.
{"formula": "AlOCl", "space_group": "Pmmn", "property": "Seebeck coefficient against doping and temperature", "of": {"carriers": "holes"}, "method": {"name": "Boltzmann equation at a constant relaxation time, on r²SCAN's bands with spin–orbit coupling and without rVV10", "program": "The DFT code and BoltzTraP2 26.3.1", "known_error": "In our only tests with gaps over 1 eV in r²SCAN, on three oxides and TiCoSb, whose gaps reach 2.2 eV, it fell short of all 14 measured coefficients, typically by a third."}, "notes": ["BoltzTraP2 interpolated the bands from 231 k-points that symmetry leaves distinct, and misses further points near the edges by about 1 meV.", "Each mass is that of one parabolic band with as many holes and the same conductivity or Seebeck coefficient.", "While one sign of carrier conducts, the coefficient depends on how the relaxation time changes with energy, and not on its length. The second set of values has scattering in proportion to the density of states, which in doped crystals missed measurements by more, nearly always falling short, and sometimes had the wrong sign.", "Doping only moves the Fermi level in the static crystal's bands, which is crude at 10²¹ per cm³. Phonon drag and polarons are left out, and whether the crystal can be so doped or so heated isn't calculated.", "The remaining notes are on the crystal's structure and ground state.", "The gap in r²SCAN+rVV10 is typically 20 to 30% too narrow, by our tests."], "caution": "Some of these results are doubtful; see the notes after them.", "structure": {"origin_choice": 2, "cell": {"a": 3.142, "b": 3.612, "c": 7.787}, "sites": [["Al", "2a", 0.25, 0.25, 0.1056], ["O", "2b", 0.25, 0.75, 0.0496], ["Cl", "2b", 0.25, 0.75, 0.6797]], "relaxed_in": "r²SCAN+rVV10", "starting_structure": "a calculated one from the Materials Project"}, "values": {"net_doping_per_cm3": [1e+18, 1e+19, 1e+20, 1e+21], "seebeck_coefficient_microvolt_per_K": {"300 K": [682, 484, 288, 104], "600 K": [763, 565, 367, 179], "900 K": [824, 626, 429, 239]}, "seebeck_coefficient_with_scattering_by_density_of_states_microvolt_per_K": {"300 K": [645, 448, 255, 84], "600 K": [720, 522, 324, 132], "900 K": [764, 566, 368, 174]}, "seebeck_coefficient_by_axis_microvolt_per_K": {"a": {"300 K": [681, 483, 287, 108], "600 K": [792, 594, 397, 220], "900 K": [878, 680, 482, 295]}, "b": {"300 K": [684, 486, 289, 104], "600 K": [755, 557, 359, 166], "900 K": [801, 603, 405, 211]}, "c": {"300 K": [652, 454, 258, 80], "600 K": [745, 547, 351, 176], "900 K": [858, 661, 465, 290]}}, "conductivity_over_relaxation_time_1e18_per_ohm_m_s": {"300 K": [0.014, 0.14, 1.4, 13], "600 K": [0.013, 0.13, 1.3, 12], "900 K": [0.011, 0.11, 1.1, 11]}, "conductivity_over_relaxation_time_by_axis_1e18_per_ohm_m_s": {"a": {"300 K": [0.0089, 0.088, 0.87, 8.1], "600 K": [0.0085, 0.085, 0.85, 8.4], "900 K": [0.0092, 0.092, 0.93, 9.5]}, "b": {"300 K": [0.032, 0.32, 3.2, 30], "600 K": [0.028, 0.28, 2.8, 26], "900 K": [0.023, 0.23, 2.3, 21]}, "c": {"300 K": [0.0019, 0.019, 0.18, 1.4], "600 K": [0.0014, 0.014, 0.14, 1.2], "900 K": [0.0013, 0.013, 0.12, 1.2]}}, "fermi_level_below_the_valence_band_top_eV": {"300 K": [-0.14, -0.08, -0.02, 0.07], "600 K": [-0.34, -0.22, -0.1, 0.04], "900 K": [-0.56, -0.38, -0.2, -0.01]}, "conductivity_mass_in_electron_masses": {"300 K": [2.0, 2.0, 2.0, 2.2], "600 K": [2.2, 2.2, 2.3, 2.4], "900 K": [2.5, 2.5, 2.5, 2.6]}, "seebeck_mass_in_electron_masses": {"300 K": [4.3, 4.3, 4.3, 3.8], "600 K": [4.0, 4.0, 4.0, 4.0], "900 K": [4.3, 4.3, 4.3, 4.5]}, "highest_power_factor_over_relaxation_time_1e10_W_per_m_K2_s": {"300 K": 17, "600 K": 38, "900 K": 61}, "doping_at_that_power_factor_per_cm3": {"300 K": 4e+20, "600 K": 1e+21, "900 K": 1e+21}, "seebeck_coefficient_at_that_power_factor_microvolt_per_K": {"300 K": 165, "600 K": 179, "900 K": 239}, "gap_of_these_bands_eV": 6.7}, "ground_state": {"method": "r²SCAN+rVV10", "program": "dft", "energy_above_hull_meV_per_atom": 5, "magnetic_order": "none"}, "notes_on_the_results": {"notes": ["The bands have a gap of 6.70 eV, against a gap of 6.70 eV without spin–orbit coupling.", "Within 0.3 eV of their top, the valence bands have maxima at a point near k = (0.42, 0, 0.5) (2 valleys), at the zone-boundary point k = (0.5, 0, 0) (one valley, 0.03 eV lower), at the zone-boundary point k = (0, 0, 0.5) (one valley, 0.21 eV lower) and at the zone-boundary point k = (0, 0.5, 0) (one valley, 0.28 eV lower). Here k is in the reciprocal axes of the conventional cell. Valleys with a barrier of under 15 meV between them count as one.", "The values without an axis are for grains of all orientations side by side. It can conduct under 5% as well along c as it does at best, so the coefficient there is of little use.", "The highest power factor is sought among the dopings of 10¹⁷ to 10²¹ per cm³ that give the coefficient the carriers' own sign, and leave the Fermi level within 0.5 eV of the gap. At 600 and 900 K it is still rising at one of those limits.", "The remaining notes are on the crystal's structure and ground state.", "An estimate puts this formula's other structure higher. It rests on a stored DFT result in the DFT code's r²SCAN, shifted by a fit to the scale of the DFT code's r²SCAN+rVV10. Only the shift depends on a structure that a learned potential relaxed."]}, "run_times": {"this_property": ["r²SCAN single point, 2 runs (6 atoms): 5 s (100 k-points) and 7 s (400 k-points) on 4 vCPUs (AMD EPYC).", "r²SCAN single point with band energies, 2 runs (6 atoms, 100 k-points): 5 s (bands at 16 k-points) and 7 s (bands at 130 k-points) on 4 vCPUs (AMD EPYC).", "r²SCAN+SOC single point with band energies, 2 runs (6 atoms, 100 k-points): 6 s (bands at 84 k-points) and 9 s (bands at 151 k-points) on 16 vCPUs (AMD EPYC).", "r²SCAN+SOC single point with band energies (6 atoms, 100 k-points, bands at 36 k-points): 9 s on 4 vCPUs (AMD EPYC).", "BoltzTraP2, band interpolation and Boltzmann transport (6 atoms, 8 bands, 231 irreducible k-points): 7 s on 4 vCPUs (AMD EPYC).", "BoltzTraP2, band interpolation and search for valleys (6 atoms, 8 bands, 231 irreducible k-points): 4 s on 4 vCPUs (AMD EPYC).", "Together these used 6.9 vCPU-minutes."]}}